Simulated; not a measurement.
{"material": "amorphous C₅₈Si₁₆N₁₄H₁₂ at 2.920 g/cm³", "nominal_atomic_percent": {"C": 58.0, "H": 12.0, "N": 14.0, "Si": 16.0}, "how_its_cells_were_made": "Learned potentials (NEPs) cooled 6 melts of about 108 atoms (starting temperature 4000 K) at 35 K/ps, at the stated density. Of several coolings of each, the amorphous one of lowest energy was annealed by the learned potential PET-MAD. The amorphous ones were 4 from NEP89. VASP, in r²SCAN+rVV10 without spin, then relaxed each glass's atoms at 0 K. Springs hindered gas molecules from forming while it was hot. The density is an input. So fast a quench leaves far more dangling bonds than a real film has, and the composition may really crystallise or unmix.", "caution": "Some of these results are doubtful; see the notes after them.", "cell": "Number 3 of 4. One cell's values scatter about the glass's.", "atoms_in_the_cell": {"C": 64, "H": 13, "N": 15, "Si": 18}, "structure": {"method": "A learned potential's quench, last relaxed in r²SCAN+rVV10 by our DFT code.", "cubic_cell_side_angstrom": 9.478, "positions_angstrom": {"C": [[3.49, 3.29, 4.53], [4.46, 0.41, 0.92], [4.8, 1.89, 8.05], [7.73, 3.75, 5.53], [6.7, 4.04, 7.63], [4.93, 7.66, 9.0], [4.84, 5.31, 5.4], [3.78, 2.46, 1.9], [5.49, 2.36, 5.66], [3.15, 8.35, 2.28], [5.03, 2.98, 4.45], [7.36, 0.7, 1.5], [7.56, 5.83, 3.99], [4.42, 8.69, 3.1], [7.61, 4.69, 6.73], [8.27, 1.65, 1.27], [4.96, 4.11, 9.43], [4.64, 4.68, 1.22], [5.21, 0.09, 2.17], [5.27, 7.59, 3.73], [7.05, 2.53, 7.47], [3.37, 4.33, 3.39], [4.96, 6.31, 3.01], [4.6, 2.75, 9.23], [4.95, 9.19, 9.01], [6.95, 2.41, 5.95], [1.94, 0.44, 0.54], [5.03, 6.58, 6.17], [4.02, 0.52, 8.12], [3.1, 0.97, 3.96], [7.48, 7.47, 2.32], [4.45, 2.41, 6.69], [6.77, 7.82, 1.07], [4.35, 1.92, 0.8], [2.7, 2.04, 4.89], [2.46, 0.67, 8.6], [7.61, 6.02, 2.63], [6.41, 0.54, 2.56], [4.5, 5.26, 3.89], [7.17, 4.43, 4.29], [3.91, 3.83, 2.11], [5.62, 7.14, 0.75], [3.16, 1.63, 6.29], [6.83, 0.04, 3.88], [7.33, 9.13, 0.45], [6.42, 0.15, 8.67], [3.98, 9.47, 4.28], [8.9, 9.36, 9.22], [5.05, 6.05, 1.66], [5.64, 4.42, 4.46], [7.5, 7.11, 4.67], [3.6, 0.07, 6.7], [6.28, 1.64, 8.38], [6.79, 7.99, 3.68], [3.03, 0.18, 1.53], [9.03, 1.41, 0.02], [2.61, 8.38, 7.11], [4.34, 8.95, 5.53], [1.61, 9.04, 8.03], [5.81, 4.76, 8.41], [4.89, 7.69, 5.29], [2.96, 1.36, 2.55], [0.91, 8.74, 9.47], [7.54, 4.8, 2.01]], "H": [[3.23, 6.95, 4.85], [7.57, 4.55, 0.96], [1.93, 1.73, 2.54], [5.98, 0.24, 4.55], [6.48, 2.11, 9.34], [8.47, 7.94, 2.32], [5.39, 2.53, 3.51], [3.42, 7.58, 1.56], [2.14, 7.96, 6.24], [1.17, 0.46, 5.93], [0.79, 9.38, 7.4], [7.02, 7.05, 5.63], [8.75, 3.83, 9.07]], "N": [[7.5, 3.78, 2.99], [9.22, 1.83, 4.19], [0.57, 8.65, 3.94], [1.9, 3.29, 8.92], [0.23, 6.73, 6.23], [2.33, 6.66, 4.5], [1.13, 6.29, 2.13], [0.4, 2.57, 6.88], [0.21, 5.75, 8.8], [0.78, 3.36, 1.99], [8.39, 9.26, 6.14], [2.31, 4.96, 6.82], [0.77, 4.51, 4.5], [2.59, 6.18, 9.22], [7.54, 7.21, 7.82]], "Si": [[1.41, 5.72, 5.55], [5.95, 6.54, 7.81], [9.04, 7.93, 5.21], [8.65, 6.0, 7.42], [3.51, 7.03, 8.07], [8.8, 2.71, 2.63], [1.22, 0.76, 4.52], [8.71, 2.68, 8.19], [1.19, 2.25, 0.64], [3.71, 4.13, 6.19], [1.72, 4.92, 8.46], [7.84, 8.87, 7.75], [1.93, 2.15, 7.59], [1.09, 6.82, 0.43], [1.72, 7.56, 3.19], [7.83, 0.98, 5.06], [1.52, 4.71, 2.91], [0.01, 3.22, 5.32]]}}, "density": {"method": "It's an input.", "g_per_cm3": 2.92}, "pressure": {"method": "The static pressure at that density, in r²SCAN+rVV10 by our DFT code.", "known_error": "It was within 1.5 GPa of VASP's in 19 films. It depends on the quench, and isn't a prediction of a deposited film's stress.", "gpa": 7.2}, "thermal_conductivity": {"method": "Calculated by the harmonic theory of Allen and Feldman, in r²SCAN+rVV10 without spin, by our plane-wave PAW DFT code. That relaxed the cell's atoms again at its volume, to 0.003 eV/Å, and found its force constants by perturbation theory, at 500 eV and the k-point (¼, ¼, ¼). They were interpolated to 4×4×4 wavevectors. The long-ranged forces of the Born charges are left out in this cell, where the filled and empty levels at that k-point, which may be a defect's, lie within 0.5 eV, and the levels there are smeared by 0.05 eV. A mode's diffusivity sums its couplings to the others by the heat flux, and we gave that sum's delta function a Gaussian's standard deviation of 2.4 meV, which is four spacings of the lower half of the modes. The modes have Bose–Einstein statistics, and the structure is frozen at every temperature. Anharmonicity, the long free paths of sound waves, any electrons' heat and a film's interfaces are left out.", "known_error": "It failed its check, and can read far too low. For 17 films of silicon nitride, silicon and carbon at room temperature, it gave a median 0.7 of the measured value, and 0.4 to 1.0 for eight in ten. It told them apart no better than one constant does. Hydrogenated silicon came out at a third of the measured value, and a bulk diamond-like carbon at under a tenth. Three carbon films read 0.8 to 1.5 at room temperature, and 0.4 to 0.9 at 100 K.", "cautions": ["Some of these results are doubtful; see the notes after them."], "at_300_k_w_per_m_k": 1.4, "along_x_y_and_z_at_300_k_w_per_m_k": [1.11, 1.57, 1.54], "by_temperature_w_per_m_k": {"100 K": 0.432, "150 K": 0.745, "200 K": 1.01, "250 K": 1.23, "300 K": 1.4, "400 K": 1.65, "500 K": 1.8, "600 K": 1.9}, "notes_on_the_results": {"cautions": ["In this cell, halving or doubling the Gaussian changes the value at 100 K by 27%."]}}, "notes_on_the_results": {"caution": ["Some or all of this glass's cells have partly unmixed, into domains about as wide as a cell. So the values can depend on the cell's size, and needn't be a uniform glass's."], "remarks": ["2 of the 6 melts ended with crystallites or stacked layers, and are left out."]}, "run_times": ["r²SCAN+rVV10 relaxation, perturbation theory and Allen–Feldman sums in our DFT code (110 atoms): 435 s on 16 vCPUs (AMD EPYC)."]}